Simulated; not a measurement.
{"material": "amorphous SiO₂/largely crystalline HfO₂ with an oxide layer of 75% Nb and 25% Lu", "family": "dipole layers between amorphous silica and largely crystalline hafnia", "design": {"dopant": "Lu", "codopant": "Nb", "share": 75}, "added_cations_1e14_per_cm2": {"Lu": 1.81, "Nb": 5.44}, "method": "Learned potentials made this structure. NEP89 quenched the two films, and PET-MAD relaxed them, and then, with every mass set to 25 u, melted the middle of the stack at 5000 K, held it at 3200 K for 4.5 ps, cooled it to 1400 K in 9 ps and then to 100 K, and relaxed it. r²SCAN at 500 eV (PAW, Γ point, dipole correction) then relaxed it for up to 12 steps, towards 0.12 eV/Å. Atoms tagged 0 stayed where the potentials put them, and those tagged 2 moved as one body. The undoped stacks' and crystalline oxides' values were calculated beforehand in the DFT code, with the same PAW files. A threshold shift is the vacuum step of a blank, which is the same stack with a layer of HfO₂, less this stack's.", "check_against_measurements": "This method missed its check: for six elements, differences between mean shifts were 0.32 V off, where 0.25 was allowed and predicting no change gives 0.44. That supports a large change's direction, and not its size. The other quantities are unchecked. No measured shift was compared for Lu. No measured shift was compared for Nb.", "limits": "There is no silicon channel, gate metal or fixed charge, and the layer was put at the interface by hand. The potentials have no explicit long-range electrostatics. PET-MAD's energies favour large dipoles more than r²SCAN's do, so it probably exaggerates differences between layers. The slab's free faces can set its gap. The melt's height is fixed by an assumed volume for each oxide, which the added thickness mostly repeats.", "note": "This is one small glass. Its step scatters from glass to glass by 0.6 to 1.2 V, depending on the layer, so only the mean of many is a prediction. A state's shares are as the DFT code divides it among the atoms, and another division would give other shares.", "zero_of_the_shifts": "The blank only adds HfO₂ to HfO₂, which should shift nothing, yet its vacuum step lies 0.26 ± 0.05 V from that of the stack with no layer, for an unknown cause. So the zero of these shifts is unsure by about that much, and those from the blank were mostly more negative than the measured ones. This layer's mean shift is negative from the blank and positive from the stack with no layer, so the calculation doesn't show which way it moves a threshold.", "threshold_shift_of_all_cells_V": {"mean": -0.07, "standard_error": 0.066, "cells": 128, "mean_from_the_stack_with_no_layer": 0.194}, "r2SCAN": {"vacuum_step_hafnia_less_silica_eV": -1.839, "slab_gap_eV": 2.779, "highest_filled_state_shares": {"O": 0.91, "Si": 0.04, "Hf": 0.0, "Nb": 0.01, "Lu": 0.05}, "lowest_empty_state_shares": {"O": 0.31, "Si": 0.0, "Hf": 0.03, "Nb": 0.65, "Lu": 0.01}, "threshold_shift_V": 0.062, "largest_force_left_eV_per_angstrom": 0.376, "dopants": {"Lu": {"effective_coordination_number": 4.69, "oxygen_bond_angstrom": 2.223, "share_of_its_oxygens_on_Si": 0.6, "share_of_its_oxygens_on_Hf": 0.1}, "Nb": {"effective_coordination_number": 4.25, "oxygen_bond_angstrom": 1.905, "share_of_its_oxygens_on_Si": 0.38, "share_of_its_oxygens_on_Hf": 0.35}}, "Si_O_Si_bridges": 41, "oxygens_on_one_Si": 14, "O_O_bonds": 0}, "structure_from_the_learned_potentials": {"cell_angstrom": [10.5, 10.5, 30.0], "elements": "O O Si O Si Si Si O O O O Si O O O O O O O Si O Si O Si O Si Si O O Si O Si O O O O O Si O O Si O Si Si O O Si O O O O Si Si O O O Si O Si O O O O O O O O Si O Si Si O O O O O Hf O O Hf Hf Hf O O Hf O O O O O Hf O O Hf Hf Hf Hf O O O O O Hf O Hf O O O Hf O O O O O O O Hf Hf Hf Hf Hf O Hf Hf O O O O O O Hf O O Hf O O O Hf O O Hf O O O O O O O Nb O O O O Nb O O Nb O O Nb O Lu O Nb O Lu O O Nb O", "tags": "10101110010010010110101010010010010000111011101000000100111001110110001011212111111121122221121212111121122121122222111111212111111121111221111111111111111111111111111111", "positions_angstrom": [[3.55, 1.378, 9.993], [4.858, 1.587, 7.614], [5.102, 7.064, 9.495], [4.294, 5.002, 6.692], [1.064, 5.97, 13.31], [5.876, 3.459, 11.716], [2.034, 8.568, 14.831], [9.667, 4.363, 6.096], [8.791, 8.791, 8.24], [1.402, 7.533, 13.75], [9.619, 6.216, 7.76], [8.195, 3.984, 6.717], [4.299, 6.554, 10.796], [8.882, 0.385, 5.145], [7.023, 5.058, 6.361], [8.728, 2.542, 10.862], [2.601, 3.229, 5.88], [5.287, 1.94, 12.004], [7.05, 4.151, 12.524], [2.325, 1.642, 5.981], [3.633, 8.792, 14.765], [7.65, 1.052, 5.991], [3.719, 5.948, 16.485], [9.894, 7.629, 8.496], [4.73, 10.023, 11.38], [5.708, 5.776, 6.949], [1.197, 8.036, 6.22], [8.391, 7.022, 12.181], [0.794, 8.129, 7.818], [0.125, 5.529, 6.666], [6.098, 8.276, 10.038], [8.999, 10.402, 8.246], [2.305, 1.253, 7.584], [9.422, 6.998, 16.847], [0.942, 1.291, 5.239], [7.701, 0.554, 7.543], [5.988, 5.991, 8.537], [3.509, 1.893, 8.491], [7.336, 0.114, 10.965], [4.491, 2.892, 17.461], [3.984, 5.706, 12.155], [0.524, 9.231, 5.368], [6.224, 9.417, 11.225], [4.089, 1.002, 11.471], [0.043, 5.672, 12.008], [8.339, 3.732, 8.314], [7.494, 1.441, 15.079], [3.242, 3.494, 8.501], [4.696, 9.592, 7.057], [5.389, 7.23, 6.287], [7.774, 2.646, 5.938], [4.857, 0.524, 6.356], [4.173, 8.086, 6.965], [8.642, 5.098, 10.411], [3.883, 7.493, 8.459], [3.593, 0.827, 5.372], [7.992, 3.713, 9.897], [2.678, 0.92, 12.352], [9.372, 6.337, 11.125], [1.544, 5.079, 7.326], [6.196, 0.616, 5.458], [8.156, 2.22, 13.879], [4.47, 4.232, 11.794], [9.991, 7.392, 10.082], [0.556, 6.672, 5.6], [9.488, 0.426, 9.654], [6.169, 7.833, 15.048], [10.387, 0.167, 5.725], [2.803, 8.039, 6.104], [2.924, 4.26, 7.096], [8.761, 0.899, 10.994], [10.269, 0.291, 7.336], [4.948, 2.712, 21.597], [8.407, 0.987, 22.068], [6.009, 4.47, 23.031], [0.521, 2.393, 13.695], [1.734, 6.216, 24.008], [7.49, 6.04, 20.471], [8.85, 0.689, 15.755], [1.336, 6.198, 20.336], [3.426, 1.185, 18.094], [1.497, 9.713, 20.212], [6.417, 3.464, 10.134], [7.53, 9.85, 20.391], [9.419, 0.967, 23.786], [4.965, 9.702, 21.505], [0.427, 4.36, 20.783], [6.007, 0.969, 23.038], [8.205, 2.717, 24.132], [3.063, 7.968, 23.969], [6.897, 6.222, 22.413], [8.959, 8.662, 14.634], [7.387, 7.91, 18.703], [1.734, 9.713, 24.011], [3.957, 7.969, 22.077], [6.897, 2.718, 22.413], [1.478, 2.696, 20.264], [8.203, 6.212, 24.128], [4.945, 6.238, 21.589], [4.013, 0.455, 16.284], [2.448, 5.512, 12.602], [0.329, 0.945, 17.133], [9.421, 4.468, 23.773], [0.44, 0.938, 20.708], [3.064, 7.814, 17.982], [3.059, 0.966, 23.959], [10.482, 2.71, 23.07], [6.676, 5.902, 16.709], [6.897, 9.72, 22.416], [8.42, 4.386, 22.053], [2.463, 6.252, 22.137], [8.202, 9.714, 24.139], [10.481, 6.215, 23.072], [10.481, 9.713, 23.081], [6.006, 7.969, 23.04], [0.694, 4.463, 24.846], [4.003, 4.468, 22.113], [3.99, 0.967, 22.095], [6.455, 9.721, 18.51], [6.366, 2.668, 18.285], [3.592, 4.604, 18.301], [4.812, 8.846, 17.567], [9.419, 7.968, 23.782], [8.973, 4.397, 20.07], [3.061, 4.469, 23.958], [6.898, 9.824, 16.665], [2.974, 1.042, 20.199], [9.867, 9.601, 19.102], [2.898, 7.995, 20.125], [7.52, 2.678, 20.337], [6.422, 6.076, 18.72], [0.463, 8.036, 20.797], [0.694, 0.968, 24.855], [8.975, 0.918, 20.107], [4.522, 6.52, 18.749], [2.204, 2.849, 18.396], [2.478, 9.726, 22.11], [1.733, 2.715, 24.006], [0.693, 7.962, 24.853], [8.397, 7.984, 22.007], [8.992, 7.963, 20.04], [9.849, 6.201, 19.533], [2.338, 9.801, 18.383], [2.471, 2.704, 22.135], [5.501, 4.291, 19.164], [5.337, 4.181, 14.982], [9.895, 2.66, 19.129], [1.967, 6.09, 18.451], [8.641, 5.473, 16.397], [7.989, 1.078, 18.333], [6.215, 0.51, 14.625], [7.969, 4.503, 18.242], [1.134, 9.992, 14.574], [9.408, 2.047, 17.145], [0.255, 5.164, 14.408], [9.874, 0.456, 12.122], [5.152, 5.86, 15.236], [8.098, 5.765, 14.587], [9.665, 3.76, 16.358], [7.664, 7.725, 13.83], [1.583, 8.248, 16.371], [9.017, 4.009, 13.345], [4.745, 6.382, 13.41], [5.216, 9.707, 15.631], [2.964, 4.476, 20.275], [10.062, 9.366, 16.423], [5.351, 0.943, 18.843], [7.221, 2.449, 16.391], [0.941, 0.812, 13.142], [6.666, 8.846, 12.66]]}, "structure_after_r2SCAN": {"cell_angstrom": [10.5, 10.5, 30.0], "elements": "O O Si O Si Si Si O O O O Si O O O O O O O Si O Si O Si O Si Si O O Si O Si O O O O O Si O O Si O Si Si O O Si O O O O Si Si O O O Si O Si O O O O O O O O Si O Si Si O O O O O Hf O O Hf Hf Hf O O Hf O O O O O Hf O O Hf Hf Hf Hf O O O O O Hf O Hf O O O Hf O O O O O O O Hf Hf Hf Hf Hf O Hf Hf O O O O O O Hf O O Hf O O O Hf O O Hf O O O O O O O Nb O O O O Nb O O Nb O O Nb O Lu O Nb O Lu O O Nb O", "tags": "10101110010010010110101010010010010000111011101000000100111001110110001011212111111121122221121212111121122121122222111111212111111121111221111111111111111111111111111111", "positions_angstrom": [[3.541, 1.272, 9.962], [4.858, 1.587, 7.614], [5.103, 7.053, 9.481], [4.294, 5.002, 6.692], [1.132, 5.704, 13.052], [5.733, 3.309, 11.488], [1.954, 8.156, 14.901], [9.667, 4.363, 6.096], [8.791, 8.791, 8.24], [1.285, 7.14, 13.861], [9.619, 6.216, 7.76], [8.195, 3.984, 6.717], [4.346, 6.603, 10.841], [8.882, 0.385, 5.145], [7.023, 5.058, 6.361], [8.677, 2.42, 10.937], [2.601, 3.229, 5.88], [5.191, 1.839, 11.948], [6.794, 4.059, 12.377], [2.325, 1.642, 5.981], [3.549, 8.352, 14.83], [7.65, 1.052, 5.991], [3.577, 5.467, 16.458], [9.894, 7.629, 8.496], [4.788, 9.883, 11.387], [5.708, 5.776, 6.949], [1.197, 8.036, 6.22], [8.626, 6.509, 12.42], [0.794, 8.129, 7.818], [0.125, 5.529, 6.666], [6.14, 8.248, 9.936], [8.999, 10.402, 8.246], [2.305, 1.253, 7.584], [9.218, 6.535, 16.874], [0.942, 1.291, 5.239], [7.701, 0.554, 7.543], [5.988, 5.991, 8.537], [3.509, 1.893, 8.491], [7.392, -0.05, 11.119], [4.331, 2.497, 17.48], [4.11, 5.56, 12.079], [0.524, 9.231, 5.368], [6.268, 9.258, 11.218], [4.054, 0.82, 11.431], [0.579, 5.958, 11.534], [8.339, 3.732, 8.314], [7.348, 1.2, 15.056], [3.242, 3.494, 8.501], [4.696, 9.592, 7.057], [5.389, 7.23, 6.287], [7.774, 2.646, 5.938], [4.857, 0.524, 6.356], [4.173, 8.086, 6.965], [8.843, 4.845, 10.553], [3.883, 7.493, 8.459], [3.593, 0.827, 5.372], [8.04, 3.587, 9.895], [2.696, 0.644, 12.352], [9.541, 6.206, 11.121], [1.544, 5.079, 7.326], [6.196, 0.616, 5.458], [7.966, 2.067, 13.89], [4.367, 4.145, 11.362], [9.688, 7.423, 10.078], [0.556, 6.672, 5.6], [9.457, 0.4, 9.677], [6.074, 7.539, 15.102], [10.387, 0.167, 5.725], [2.803, 8.039, 6.104], [2.924, 4.26, 7.096], [8.785, 0.781, 11.074], [10.269, 0.291, 7.336], [4.715, 2.334, 21.649], [8.169, 0.61, 22.12], [5.764, 4.089, 23.084], [0.815, 1.912, 14.15], [1.489, 5.836, 24.061], [7.268, 5.663, 20.532], [8.697, 0.411, 15.698], [1.138, 5.808, 20.366], [3.264, 0.8, 18.132], [1.253, 9.344, 20.272], [6.454, 3.277, 9.996], [7.297, 9.479, 20.45], [9.174, 0.587, 23.838], [4.725, 9.32, 21.56], [0.22, 3.98, 20.863], [5.762, 0.589, 23.091], [7.96, 2.337, 24.185], [2.818, 7.587, 24.022], [6.652, 5.842, 22.466], [8.791, 8.318, 14.613], [7.211, 7.52, 18.747], [1.489, 9.333, 24.064], [3.712, 7.588, 22.134], [6.652, 2.338, 22.466], [1.288, 2.332, 20.294], [7.958, 5.831, 24.181], [4.712, 5.861, 21.628], [3.878, 0.041, 16.332], [2.681, 5.332, 12.788], [0.121, 0.526, 17.188], [9.176, 4.087, 23.826], [0.24, 0.596, 20.801], [2.882, 7.466, 18.055], [2.814, 0.585, 24.012], [10.237, 2.329, 23.122], [6.418, 5.484, 16.762], [6.652, 9.339, 22.469], [8.181, 4.006, 22.109], [2.233, 5.861, 22.193], [7.957, 9.333, 24.192], [10.236, 5.835, 23.125], [10.236, 9.333, 23.134], [5.761, 7.589, 23.093], [0.449, 4.082, 24.898], [3.76, 4.089, 22.162], [3.748, 0.591, 22.15], [6.263, 9.328, 18.565], [6.183, 2.295, 18.334], [3.398, 4.22, 18.291], [4.661, 8.46, 17.652], [9.174, 7.587, 23.834], [8.775, 4.017, 20.142], [2.816, 4.089, 24.01], [6.753, 9.509, 16.735], [2.774, 0.678, 20.241], [9.68, 9.264, 19.291], [2.686, 7.618, 20.182], [7.303, 2.307, 20.387], [6.205, 5.707, 18.773], [0.261, 7.636, 20.876], [0.448, 0.587, 24.908], [8.781, 0.548, 20.171], [4.31, 6.133, 18.77], [2.025, 2.455, 18.418], [2.238, 9.35, 22.169], [1.488, 2.334, 24.059], [0.448, 7.582, 24.906], [8.153, 7.602, 22.064], [8.793, 7.578, 20.119], [9.645, 5.816, 19.602], [2.14, 9.433, 18.458], [2.244, 2.333, 22.19], [5.29, 3.913, 19.188], [5.189, 3.774, 14.918], [9.719, 2.302, 19.191], [1.776, 5.733, 18.479], [8.402, 5.033, 16.476], [7.842, 0.742, 18.362], [6.108, 0.197, 14.642], [7.763, 4.14, 18.31], [1.06, 9.568, 14.608], [9.245, 1.686, 17.186], [0.127, 4.682, 13.737], [9.896, 0.403, 12.208], [5.031, 5.438, 15.228], [7.874, 5.396, 14.665], [9.551, 3.434, 16.442], [7.522, 7.334, 13.834], [1.46, 7.875, 16.433], [8.692, 3.864, 13.155], [5.046, 6.013, 13.327], [5.143, 9.355, 15.656], [2.748, 4.1, 20.299], [9.938, 9.052, 16.285], [5.182, 0.566, 18.895], [7.096, 2.145, 16.428], [1.012, 0.496, 13.246], [6.692, 8.425, 12.539]]}, "run_times": ["melt and quench of 2 cells with the learned potential PET-MAD, 64 runs (170 atoms): 2,197 to 5,024 s each on 4 vCPUs (AMD EPYC, Intel Xeon).", "r²SCAN relaxation, 128 runs (170 atoms): 110 to 1,292 s each on 16 vCPUs (AMD EPYC, Intel Xeon).", "HSE06 single point, 4 runs (170 atoms): 473 to 808 s each on 16 vCPUs (AMD EPYC, Intel Xeon)."]}